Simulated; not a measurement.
{"formula": "Ba3SnP3", "space_group": "P2_1/c", "property": "point defect", "of": {"defect": "Sn vacancy"}, "method": {"name": "r²SCAN+rVV10 supercell at one k-point, searched from several starting structures in PBEsol, corrected for its size, and set against HSE06's band edges", "program": "VASP 6.6.1, with our DFT code for the band edges and the permittivity, and pydefect 0.10.1 for the correction"}, "notes": ["Charges from +2 to −4 were calculated, in a supercell of 56 atoms whose images lie 9.5 Å apart. There, at one mean-value k-point, away from Γ, VASP relaxed 26 defect structures with PBEsol, and then, with r²SCAN+rVV10, the best at each charge that the defect held. A relaxation stops, often at its first step in the second functional, once it is predicted to gain under 4 meV more in the first or 8 meV in the second, and that gain is counted. One that runs out of steps may have up to 50 meV left. The size correction (after Kumagai and Oba) uses a static permittivity of 21 to 28 by axis.", "Two or more of the vacancy's holes can bond the anions around it in many ways, and the search began from few of those. In our tests on cations' vacancies a wider one lowered some states by over 1 eV, and changed the stable charges of 25 of 38, mostly by adding a positive one low in the gap. So at the charges that hold that many holes the energy may be too high, and a stable charge or a level may be missing or wrong."], "caution": "Some of these results are doubtful; see the notes after them.", "values": {"host_band_gap_eV": 1.38, "stable_charges": [2, 0, -3, -4], "further_charges_may_be_stable": true, "transition_levels": [{"charges": "+2/0", "above_valence_band_eV": 0.67, "below_conduction_band_eV": 0.71}, {"charges": "0/-3", "above_valence_band_eV": 0.8, "below_conduction_band_eV": 0.58}, {"charges": "-3/-4", "above_valence_band_eV": 0.88, "below_conduction_band_eV": 0.49}], "formation_energy_with_fermi_level_at_valence_band_top_eV": {"+2": 0.53, "0": 1.86, "-2": 3.54, "-3": 4.26, "-4": 5.14}, "formation_energy_with_fermi_level_in_mid_gap_eV": 1.86, "growth_for_these_energies": {"favours_the_defect": "most", "chemical_potentials_from_elements_at_0_K_eV": {"Sn": -0.34}, "in_equilibrium_with": ["solid Ba₅P₄ from the Materials Project", "solid Ba₃P₄ from the Materials Project"]}, "opposite_growth": {"chemical_potentials_from_elements_at_0_K_eV": {"Sn": -0.16}, "in_equilibrium_with": ["solid BaSn₂ from the Materials Project", "solid Ba₃Sn₂P₄ from the Materials Project"], "adds_to_formation_energy_eV": 0.18}, "unpaired_electrons": {"+2": 0, "0": 0, "-3": 1, "-4": 0}, "capture_of_a_carrier": {"charge_before": -3, "captures": "hole", "zero_phonon_line_eV": 0.72, "relaxation_energy_eV": 0.28, "mean_phonon_energy_meV": 18, "huang_rhys_factor": 15.2, "classical_barrier_to_nonradiative_capture_eV": 0.17, "emission_peak_if_radiative_eV": 0.44, "emission_width_at_300_K_eV": 0.29}}, "structure": {"cell": {"a": 8.819, "b": 12.697, "c": 8.625, "beta": 114.23}, "sites": [["Ba", "4e", 0.0001, 0.1648, 0.0088], ["Ba", "4e", 0.2321, 0.5696, 0.2016], ["Ba", "4e", 0.4396, 0.2053, 0.821], ["Sn", "4e", 0.3354, 0.5062, 0.8616], ["P", "4e", 0.1664, 0.1322, 0.433], ["P", "4e", 0.2574, 0.6972, 0.8749], ["P", "4e", 0.3407, 0.0314, 0.0806]], "relaxed_in": "r²SCAN+rVV10", "starting_structure": "a calculated one from the Materials Project"}, "ground_state": {"method": "r²SCAN+rVV10", "program": "our DFT code", "energy_above_hull_meV_per_atom": 0, "magnetic_order": "none"}, "notes_on_the_results": {"notes": ["Aligned by the mean electrostatic potential, HSE06's valence-band top lies 0.21 eV below r²SCAN+rVV10's, and its conduction-band bottom 0.17 eV above r²SCAN+rVV10's, whose gap is 1.00 eV with the supercell's settings. These values leave out spin–orbit coupling, which hardly changes the ground state's gap. Unless it is said below, a deep level stays put while those edges move, so its depth changes by that edge's shift.", "The level (+2/0) is where those two charges cross, but the charge +1 may be stable between them, since its electron might trap itself in so polar a crystal, and no distortion that would trap it was calculated. The charge of 0 may not be stable at all, since the state at a charge of +1 may lie lower. The level (0/−3) is where those two charges cross, but the charge −1 may be stable between them, since its hole might trap itself in so polar a crystal, and no distortion that would trap it was calculated. The charge of 0 may not be stable at all, since the state at a charge of −1 may lie lower.", "At a charge of 0, one P atom nearby moves 2.6 Å, into the empty site, and then has 2 P at 2.18 to 2.24 Å. At a charge of +2, one P atom nearby moves 2.4 Å, into the empty site, and then has 2 P at 2.21 Å. At a charge of −3, with one unpaired electron and 42% of the atoms' spin on one Sn and one P, its 3 nearest P (at first 2.49 to 2.54 Å away) move about 0.2 Å outwards, and its nearest Sn (at first 2.91 Å away) moves about 0.1 Å inwards. At a charge of −4, its 3 nearest P (at first 2.49 to 2.54 Å away) move about 0.25 Å outwards, and its nearest Sn (at first 2.91 Å away) moves about 0.25 Å inwards.", "At a charge of −3 the defect can capture a hole from the valence-band top, which frees 0.72 eV. The atoms then move, by 4.3 amu^½ Å in mass-weighted distance, and give 0.28 eV to phonons, so the emission peaks at 0.44 eV. Of that relaxation, 0.12 eV is the correction for the cell's size, mostly for the ions' polarisation beyond it. The motion and its forces are only those within the cell. By the forces that set off that motion, the phonons' mean energy is 18 meV, and so the Huang–Rhys factor is 15. That makes the band 0.17 eV wide at half its height in the cold, and 0.29 eV at 300 K. The two states' parabolas cross 0.17 eV up, which is the classical barrier to capture without light. Any error in HSE06's gap passes into these energies. This capture is at the level (−2/−3), 0.72 eV above the valence-band top and 0.66 eV below the conduction-band bottom. That isn't among the levels above, since the state at a charge of −2 misses being stable by 0.08 eV where it comes nearest. In that state, its 3 nearest P (at first 2.49 to 2.54 Å away) move about 0.15 Å outwards, and its nearest Sn (at first 2.91 Å away) moves about 0.2 Å outwards. Stiff modes rule the phonons' mean energy, so the Huang–Rhys factor is a lower bound. In our tests in GaN, this method's emission peaks were 0.15 to 0.9 eV too low.", "These further numbers aren't settled. States at a charge of +1 and −1 aren't counted, since a carrier might trap itself more deeply. If they are counted, then by r²SCAN+rVV10's own states, at +2, +1, 0, −1, −2, −3 and −4, the metastable (−1/−2) lies 0.67 eV above the valence-band top, (0/−3) lies 0.58 eV below the conduction-band bottom and the metastable (+2/+1) lies 0.57 eV below the conduction-band bottom.", "With the Fermi level less than 0.09 eV below the conduction-band bottom its energy is below zero, so it would form until it had pushed the Fermi level back.", "The size correction reaches 1.8 eV, so the energy at a charge of −4 is less sure. Only the nearest neighbours are listed, so longer bonds may be left out.", "The remaining notes are on the crystal's structure and ground state.", "At its size, the gap in r²SCAN+rVV10 is typically 20 to 40% too narrow, by our tests, and can be under half the real one."], "on_the_method": {"known_error": "This sort of defect wasn't checked systematically, but donors' levels deeper than 0.1 eV were 0.4 eV from measured ones on average, and anion vacancies' 0.6 eV; formation energies were 0.5 eV off for Schottky and Frenkel pairs, nearly all in halides, and a like calculation of neutral oxygen vacancies was 0.8 eV off."}}, "run_times": {"this_property": ["Our DFT code, r²SCAN single point (28 atoms, 12 k-points): 24 s on 4 vCPUs (AMD EPYC).", "Our DFT code, r²SCAN single point (28 atoms, 48 k-points): 22 s on 16 vCPUs (AMD EPYC).", "Our DFT code, r²SCAN single point with band energies, 3 runs (28 atoms, 12 k-points): from 11 s (bands at 10 k-points) to 31 s (bands at 49 k-points) on 16 vCPUs (AMD EPYC), summing to 57 s.", "Our DFT code, HSE06 single point with band energies (28 atoms, 10 k-points, bands at 6 k-points): 6.3 min on 32 vCPUs (AMD EPYC).", "Our DFT code, r²SCAN single point with band energies (28 atoms, 24 k-points, bands at 4 k-points): 14 s on 16 vCPUs (AMD EPYC).", "Our DFT code, r²SCAN DFPT Γ-point phonons, permittivity and Born charges with their ground state (28 atoms, 32 k-points, further k-points of its own for the field's response): 6.4 min on 16 vCPUs (AMD EPYC).", "pydefect, finite-size charge corrections, 31 runs: 2 to 3 s each on 4 vCPUs (AMD EPYC), summing to 66 s.", "Its runs, timed or not, include those on the perfect crystal, and any on an element, but not those behind its hull of competing phases."]}}